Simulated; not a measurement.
{"formula": "NaMoO3(IO3)", "space_group": "P2_1", "property": "orbital make-up of the electronic states", "method": {"name": "r²SCAN, with Löwdin's projections of the states", "program": "our DFT code", "known_error": "In our tests on 61 crystals, our DFT code and VASP agreed within 0.05 eV on a centre and 1 point on a share nine times in ten, but another choice of orbitals often changes a share by 10 to 60% of itself, and typically moves a centre by 0.1 eV, or by 0.3 for an early metal's d and 0.7 for a metal's p."}, "notes": ["Our DFT code projects the states on free atoms' orbitals, made orthogonal by Löwdin's method, and our own script averages over energy, so counts and shares are approximate.", "A shell's centre is the mean energy of the middle 80% of its filled states, over all its element's atoms, and its marks are the means around their 10% and 90% points. Its count includes its share of the bonds, so a formally empty shell has one too.", "What a shell has below the lowest energy that is counted, as in the 2s bands of N, O and F, is left out, so its count can be short.", "Energies are from the valence-band top, and states are counted down to −12 eV. A shell may have gaps between its marks, so its centre is a mean and needn't be a level. Weight in a distant band can pull a mark far out, and the centre too.", "The shares of the highest filled and the lowest empty state are means over any states that are degenerate with them. Those within 0.3 eV can differ, since a flatter band nearby can outweigh that state.", "The rest of the states lies in shells that aren't named, such as most elements' outer s, or in no orbital, as between the atoms. Most metals' empty p shells aren't projected on, so their neighbours' counts and shares take in part of that weight.", "These states are calculated without spin–orbit coupling, which would split I 5p.", "The remaining notes are on the crystal's structure and ground state.", "The gap in r²SCAN is typically 20 to 30% too narrow, by our tests."], "structure": {"cell": {"a": 5.426, "b": 5.498, "c": 9.244, "beta": 102.87}, "sites": [["Na", "2a", -0.001, 0, 0.3949], ["Mo", "2a", 0.2412, 0.1465, 0.9732], ["I", "2a", 0.4378, 0.4104, 0.3286], ["O", "2a", 0.0014, 0.9321, 0.9752], ["O", "2a", 0.1645, 0.2548, 0.795], ["O", "2a", 0.2359, 0.8332, 0.6121], ["O", "2a", 0.3182, 0.1428, 0.2139], ["O", "2a", 0.3233, 0.3118, 0.4877], ["O", "2a", 0.4993, 0.4492, 0.0343]], "relaxed_in": "r²SCAN", "starting_structure": "a calculated one from the Open Quantum Materials Database"}, "values": {"filled_shells": {"Mo 4d": {"electrons_per_atom": 3.4, "centre_eV": -4.0, "lower_mark_eV": -5.7, "upper_mark_eV": -2.6}, "I 5p": {"electrons_per_atom": 2.3, "centre_eV": -4.84, "lower_mark_eV": -6.8, "upper_mark_eV": -2.3}, "O 2p": {"electrons_per_atom": 4.8, "centre_eV": -2.21, "lower_mark_eV": -5.2, "upper_mark_eV": -0.5}}, "shares_within_0.3_eV_of_the_valence_band_top_percent": {"O 2p": 97, "the rest": 2}, "shares_within_0.3_eV_of_the_conduction_band_bottom_percent": {"Mo 4d": 65, "O 2p": 30, "the rest": 4}, "shares_of_the_highest_filled_state_percent": {"O 2p": 99, "the rest": 1}, "shares_of_the_lowest_empty_state_percent": {"Mo 4d": 67, "O 2p": 27, "I 5p": 1, "the rest": 5}}, "ground_state": {"method": "r²SCAN", "program": "our DFT code", "energy_above_hull_meV_per_atom": 9, "magnetic_order": "none"}, "run_times": {"this_property": ["Our DFT code, r²SCAN single point with density of states (18 atoms, 75 k-points, 660-point k-mesh for the density of states): 87 s on 16 vCPUs (Intel Xeon)."]}}